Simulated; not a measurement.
{"formula": "AcPdIrO6", "space_group": "P-31c", "property": "band gap", "method": {"name": "HSE06, without phonons or spin–orbit coupling", "program": "The DFT code (and the DFT code for the ground state's spin–orbit coupling)", "known_error": "In our one test on a magnet of a 4d or 5d metal HSE06's gap was about 2 eV wider than the measured one, and in 44 magnetic insulators of 3d metals it missed by 0.7 eV on average."}, "notes": ["HSE06 with spin–orbit coupling isn't set up here for magnets.", "Spin–orbit coupling, which is left out, may change this gap.", "An atomic sphere holds only a third to three quarters of a 4d or 5d ion's spin.", "The remaining notes are on the crystal's structure and ground state.", "The ground state's two gaps alone don't show whether spin–orbit coupling has inverted the bands.", "The magnetic orders were compared without spin–orbit coupling, which is strong on Ir, and can change which is lowest.", "r²SCAN can choose the wrong magnetic order, or give one to a crystal that really has none."], "caution": "Some of these results are doubtful; see the notes after them.", "values": {"band_gap_eV": 1.58, "gap_type": "indirect", "valence_top_at": "L", "conduction_bottom_at": "A", "least_direct_gap_eV": 1.68, "least_direct_gap_at": "L", "band_gap_with_spin_orbit_eV": null, "sizes_of_the_largest_moments_within_atomic_spheres_μB": {"Ir": 0.89, "O": 0.11}}, "structure": {"cell": {"a": 5.253, "c": 10.66}, "sites": [["Pd", "2c", "1/3", "2/3", 0.25], ["Ac", "2b", 0, 0, 0], ["Ir", "2d", "2/3", "1/3", 0.25], ["O", "12i", 0.0059, 0.3761, 0.6479]], "relaxed_in": "r²SCAN", "starting_structure": "a calculated one from the Alexandria database"}, "ground_state": {"method": "r²SCAN", "program": "The DFT code, and the DFT code for spin–orbit coupling, in r²SCAN's locally collinear form", "energy_above_hull_meV_per_atom": 28, "band_gap_eV": 0.47, "band_gap_with_spin_orbit_eV": 0.21, "magnetic_order": "antiferromagnetic"}, "notes_on_the_results": {"notes": ["HSE06 can hold up moments and open a false gap in a compound of a 4d or 5d metal that is really a metal, as many ruthenates and molybdates are.", "The remaining notes are on the crystal's structure and ground state.", "The two runs' gaps are 0.21 eV with the coupling and 0.48 eV without it. The gap with the coupling is given as it stands, so its difference from the ground state's own gap includes the change of PAW data. The run with the coupling was started afresh, and also from larger moments. They ended up to 9.2 meV per atom apart, and the lowest is given, though there may be lower states.", "With spin–orbit coupling, Ir's spin density can point many ways within each atom, and r²SCAN has no unique form for that. The run with it takes the locally collinear form, which follows the spin's direction at each point. The gap and Ir's spin can depend strongly on that choice, and on the code. The projected form, which is the DFT code's default and takes only the spin along one axis, tends to give narrower gaps, and the multicollinear form wider ones. None is known to be the most accurate."]}, "run_times": {"this_property": ["HSE06 single point with band energies (18 atoms, 32 k-points, bands at 1 k-point, spin-polarised): 65 s on 32 vCPUs (Intel Xeon)."]}}